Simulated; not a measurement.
{"formula": "CsTmCdTe3", "space_group": "Cmcm", "property": "relaxed structure and ground state", "method": {"name": "PBEsol", "program": "our DFT code", "in_general": "The crystal is relaxed with density functional theory in our DFT code, a plane-wave PAW code, using PBEsol, a GGA functional, with spin. DFT starts from a learned potential's guess (PET-MAD or PET-OMat) where that lies near the starting structure, and from the starting structure too where the guess goes far. A few collinear magnetic orders are tried wherever a moment survives, and the relaxation keeps the starting symmetry unless such an order lowers it. All this is at 0 K, for perfectly ordered crystals, without zero-point energy, spin–orbit coupling, a Hubbard U or long-range dispersion forces.", "caveats": ["Tm's empty 4f level may really lie below the conduction band, and narrow the gap.", "Holding 4f in the core can leave false steps in formation energy against La and Lu, which keep it in the valence. We haven't measured them in PBEsol. A frozen 4f shell overstates the lanthanides' contraction. In our r²SCAN tests against measured cells, insulators' volumes were typically 2% too large with Pr or Nd and 1 to 2% too small with Dy to Tm, against 0.5% too large with Y, La or Lu.", "Spin–orbit coupling, which is left out, may narrow this gap. In our tests on 257 tellurides, pooled over methods from PBE and r²SCAN to hybrids and G₀W₀, it took 0.2 eV off the gap in the median, and up to 0.6.", "Our PAW files hold the 4f electrons of Tm in the core, as those of a trivalent ion, so its 4f moments and levels are left out unless a method treats that shell by name."]}, "notes": ["Tm is calculated as trivalent, with its 4f electrons held in the core, so their moment and levels are left out. Its PAW file is pslibrary's, regenerated by Quantum ESPRESSO 7.5's atomic code with an added f projector that was set by agreement with VASP.", "Holding 4f in the core can leave false steps in formation energy against La and Lu, which keep it in the valence. We haven't measured them in PBEsol. A frozen 4f shell overstates the lanthanides' contraction. In our r²SCAN tests against measured cells, insulators' volumes were typically 2% too large with Pr or Nd and 1 to 2% too small with Dy to Tm, against 0.5% too large with Y, La or Lu. Tm's empty 4f level may really lie below the conduction band, and narrow the gap."], "structure": {"cell": {"a": 4.413, "b": 16.792, "c": 11.545}, "sites": [["Cs", "4c", 0, 0.2487, 0.25], ["Tm", "4a", 0, 0, 0], ["Cd", "4c", 0, 0.5389, 0.25], ["Te", "4c", 0, 0.9339, 0.25], ["Te", "8f", 0, 0.3777, 0.5431]], "relaxed_in": "PBEsol", "starting_structure": "a measured one from the Crystallography Open Database", "before_relaxation": {"space_group": "Cmcm", "cell": {"a": 4.457, "b": 16.824, "c": 11.696}, "sites": [["Cs", "4c", 0, 0.2519, 0.25], ["Tm", "4a", 0, 0, 0], ["Cd", "4c", 0, 0.5409, 0.25], ["Te", "4c", 0, 0.9363, 0.25], ["Te", "8f", 0, 0.3774, 0.5439]]}}, "values": {"volume_Å3_per_atom": 35.65, "density_g_per_cm3": 6.19, "formation_energy_eV_per_atom": -1.053, "band_gap_eV": 1.39, "least_direct_gap_eV": 1.41, "magnetic_order_without_4f_moments": "none"}, "measured": ["Measured at an unlisted temperature: a = 4.457 Å, b = 16.824 Å and c = 11.696 Å (Liu et al., Inorganic Chemistry, 2008; COD 4304180). The relaxed volume is 2.5% smaller. In the measured cell, the relaxed fractional coordinates put every atom within 0.06 Å of its measured place."], "notes_on_the_results": {"notes": ["Relaxed CsTmCdTe₃: space group Cmcm, 12 atoms in the primitive cell, 35.65 Å³ per atom, 6.19 g/cm³", "Neighbours: Cs has 8 Te (2 at 3.81, 4 at 3.88 and 2 at 4.02 Å). Tm has 6 Te (4 at 3.05 and 2 at 3.09 Å) [TmTe₆ octahedron, angles 85 to 95°]. Cd has 4 Te (2 at 2.77 and 2 at 2.83 Å) [CdTe₄ tetrahedron, angles 103 to 119°]. Te1 has 2 Cd at 2.83 Å, 2 Tm at 3.09 Å and 2 Cs at 3.81 Å. Te2 has 1 Cd at 2.77 Å, 2 Tm at 3.05 Å and 3 Cs (2 at 3.88 and 1 at 4.02 Å). The shortest Tm–Cd distance is 3.69 Å.", "Formation energy: −1.053 eV per atom, from bcc Cs (space group Im-3m), hcp Tm (space group P6_3/mmc), hcp Cd (space group P6_3/mmc) and trigonal Te (space group P3_121).", "Magnetism: no moments survive from a start with parallel spins. Tm's 4f moment is left out, since its 4f electrons are held in the core.", "Band gap (PBEsol): 1.39 eV, indirect, from Γ to the zone-boundary point k = (0, 1, 0). The least direct gap is 1.41 eV, at Γ. Spin–orbit coupling, which is left out, may narrow this gap. In our tests on 257 tellurides, pooled over methods from PBE and r²SCAN to hybrids and G₀W₀, it took 0.2 eV off the gap in the median, and up to 0.6. Here k is in the reciprocal axes of the conventional cell."]}, "run_times": {"this_calculation": ["Our DFT code, PBEsol single point (12 atoms, 24 k-points, spin-polarised): 44 s on 4 vCPUs (Intel Xeon).", "Our DFT code, PBEsol relaxation (12 atoms, 24 k-points, 12 steps): 3.2 min on 4 vCPUs (Intel Xeon).", "Our DFT code, PBEsol relaxation (12 atoms, 120 k-points, 3 steps): 20 s on 16 vCPUs (AMD EPYC).", "Our DFT code, PBEsol single point with band energies, 2 runs (12 atoms, 24 k-points): 9 s (bands at 8 k-points) and 20 s (bands at 48 k-points) on 4 vCPUs (AMD EPYC).", "Together these used 23 vCPU-minutes."]}}